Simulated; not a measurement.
{"material": "amorphous As₃₃Se₆₇", "family": "selector and phase-change alloys", "design": {"base": "Se", "second": "As", "second_percent": 33, "third": null, "third_percent": 0, "fourth": null, "fourth_percent": 0}, "nominal_atomic_percent": {"As": 33.0, "Se": 67.0}, "method": "One cell of this glass, which learned potentials quenched from the melt and DFT then relaxed. One cell's values scatter about the glass's. The melts were cooled under a load, which was chosen to bring six trial glasses near their measured densities. So fast a quench leaves more disorder than a real glass has, and the composition may really crystallise or unmix. VASP then calculated the cells in r²SCAN+rVV10 at one k-point, without spin. A cell counts as relaxed if no force is over 0.15 eV/Å. A learned potential proposes how the ions follow a strain or a field, and directions in which it slides are pinned. That can leave one cell's modulus a fifth too high. The moduli are Voigt's averages, an upper bound. Neighbours are counted within 0.4 Å of the sum of their covalent radii but not across four-membered rings, and their means are over the atoms. The mean bond length averages each kind of bond's median. The formation energy is from the elements' crystals and molecules, whose runs had their own cutoff and k-meshes, with no correction. The electrons' responses are plain r²SCAN's. The spectrum is of independent electrons on a finer mesh, with the empty bands raised by HSE06's shift. Tauc's line is fitted where α is 100,000 to 400,000 per cm. The index is at 1550 nm, from that spectrum alone. The index leaves out the defects' absorption, below the Tauc gap or under 0.25 eV in r²SCAN. A nearly gapless cell's index can be a fifth from the others'.", "check_against_measurements": {"summary": "Against measurements on chalcogenide films and glasses, this method's mean error, and its root-mean-square error in a change, were: density 3% low and 4% (32 cases, and 1 with no value); Young's modulus 14% low and 20% (32 cases); index 7% high and 11% (18 cases); dielectric constant κ 4% high and 24% (8 cases, and 2 with no value); Tauc gap 22% low and 29% (27 cases). Over amorphous materials of all sorts, they were 1% high and 2% for 50 bond lengths, and 1% high and 13% for 53 coordination numbers. Between like materials the Tauc gap did no better than predicting no change. There were too few cases to judge dielectric constant κ. No formation energy or thermal conductivity was compared.", "properties": {"density": {"bar": "met", "least_change_taken_as_resolved": "10%"}, "Young's modulus": {"bar": "missed, with an error in a change of 20%, against a bar of 13% and 44% for predicting no change", "least_change_taken_as_resolved": "22%"}, "refractive index": {"bar": "missed, with an error in a change of 11%, against a bar of 3.5% and 22% for predicting no change", "least_change_taken_as_resolved": "13%"}, "mean bond length": {"bar": "missed, with an error in a change of 2.7% among films, against a bar of 2% and 22% for predicting no change", "least_change_taken_as_resolved": "4%"}, "mean coordination number": {"bar": "missed, with an error in a change of 13% (15% among films), against a bar of 10% and 69% for predicting no change", "least_change_taken_as_resolved": "17%"}}, "failed": {"Tauc gap, between like materials": "an error in a change of 29%, against a bar of 9% and 24% for predicting no change"}}, "atoms_in_the_cell": {"As": 34, "Se": 69}, "density_g_per_cm3": 4.378, "youngs_modulus_gpa": 15.483, "mean_coordination": 2.33, "mean_bond_length_angstrom": 2.415, "formation_energy_ev_per_atom": -0.027, "static_dielectric_constant": 9.521, "refractive_index": 2.758, "tauc_gap_ev": 1.675, "bulk_modulus_gpa": 13.031, "shear_modulus_gpa": 5.946, "electronic_dielectric_constant": 7.412, "hse06_gap_between_levels_at_gamma_ev": 1.875, "failures": [], "structure_from_the_learned_potential": {"cubic_cell_side_angstrom": 14.45, "positions_angstrom": {"As": [[10.191, 2.719, 11.784], [13.729, 9.3, 4.742], [5.689, 6.276, 8.232], [11.304, 13.876, 1.232], [0.605, 6.424, 3.444], [6.69, 2.402, 11.176], [11.167, 10.764, 13.442], [4.288, 0.467, 8.981], [3.135, 3.784, 6.907], [2.831, 2.648, 13.495], [10.861, 13.627, 5.581], [13.896, 11.577, 1.767], [2.003, 6.861, 0.065], [11.759, 2.596, 5.443], [6.405, 9.608, 4.549], [3.96, 10.735, 6.937], [4.076, 0.43, 1.059], [10.14, 10.432, 7.956], [9.21, 4.374, 0.196], [14.192, 3.957, 13.541], [0.537, 2.087, 8.604], [7.647, 5.991, 11.885], [4.706, 11.082, 0.97], [12.062, 3.004, 1.651], [1.383, 12.803, 9.721], [4.295, 7.471, 11.486], [14.248, 9.463, 12.406], [6.713, 12.583, 5.997], [7.345, 9.379, 10.484], [8.028, 1.06, 6.994], [5.848, 4.427, 14.032], [13.544, 0.649, 11.693], [9.687, 4.988, 6.548], [12.247, 7.177, 10.457]], "Se": [[6.597, 4.162, 7.453], [7.479, 0.109, 4.819], [1.646, 4.299, 12.128], [4.538, 2.416, 4.119], [5.656, 11.334, 13.147], [0.95, 4.301, 7.697], [6.333, 12.233, 2.26], [4.689, 5.401, 10.294], [3.89, 6.074, 6.658], [7.874, 11.902, 13.345], [6.223, 7.626, 12.964], [8.969, 9.803, 13.796], [6.392, 14.249, 1.055], [8.714, 1.102, 10.8], [12.065, 4.614, 6.745], [2.406, 1.687, 10.067], [11.66, 10.549, 2.209], [12.784, 7.937, 8.232], [9.464, 3.195, 4.91], [5.287, 0.467, 11.17], [7.029, 13.6, 8.164], [13.29, 3.304, 3.645], [3.572, 0.418, 3.393], [9.557, 6.364, 13.307], [6.36, 8.415, 2.453], [6.826, 2.25, 13.575], [0.813, 10.804, 3.556], [13.115, 7.821, 2.955], [13.39, 13.848, 2.438], [7.733, 10.175, 8.212], [9.854, 11.403, 5.762], [8.691, 4.022, 8.551], [5.008, 9.102, 9.856], [2.578, 3.637, 4.577], [14.4, 0.075, 5.376], [10.151, 12.298, 2.662], [11.429, 3.24, 9.775], [1.608, 9.229, 13.927], [3.774, 12.61, 9.561], [11.25, 10.602, 11.017], [3.826, 3.978, 0.801], [8.706, 8.311, 2.4], [10.294, 0.446, 7.561], [12.974, 4.805, 10.59], [0.918, 7.693, 5.499], [14.214, 6.029, 0.405], [1.529, 0.546, 7.027], [7.823, 8.012, 5.866], [2.502, 7.447, 2.337], [1.073, 10.468, 9.167], [14.013, 13.143, 13.025], [4.156, 9.074, 5.106], [1.537, 10.939, 6.904], [12.632, 13.916, 9.775], [10.303, 1.388, 2.242], [1.703, 12.713, 12.124], [4.301, 12.763, 5.71], [10.696, 12.819, 10.524], [0.109, 7.465, 11.063], [8.799, 6.71, 4.12], [8.416, 7.268, 9.997], [13.026, 12.771, 6.224], [10.698, 8.183, 7.153], [12.328, 8.684, 13.701], [2.981, 12.746, 0.899], [0.885, 2.237, 0.399], [10.81, 5.064, 1.846], [7.211, 4.829, 1.509], [11.622, 1.193, 13.008]]}}, "structure_relaxed_by_dft": {"cubic_cell_side_angstrom": 14.475, "positions_angstrom": {"As": [[10.227, 2.678, 11.847], [13.865, 9.381, 4.748], [5.81, 6.371, 8.213], [11.275, 13.834, 1.313], [0.676, 6.48, 3.462], [6.633, 2.388, 11.268], [11.164, 10.749, 13.475], [4.251, 0.495, 9.064], [3.253, 3.867, 6.782], [2.764, 2.688, 13.481], [10.97, 13.647, 5.696], [13.926, 11.647, 1.793], [1.904, 6.841, 14.474], [11.752, 2.418, 5.326], [6.49, 9.771, 4.471], [3.94, 10.784, 6.824], [3.824, 0.375, 0.951], [10.435, 10.379, 7.991], [9.115, 4.401, 0.252], [14.12, 3.946, 13.546], [0.611, 2.154, 8.496], [7.719, 5.975, 11.885], [4.688, 11.09, 1.122], [11.996, 2.972, 1.595], [1.303, 12.885, 9.656], [4.432, 7.664, 11.435], [14.202, 9.444, 12.349], [6.707, 12.642, 6.24], [7.647, 9.387, 10.614], [8.123, 1.141, 6.983], [5.729, 4.505, 14.063], [13.493, 0.561, 11.779], [9.807, 4.892, 6.653], [12.257, 7.127, 10.324]], "Se": [[6.707, 4.237, 7.488], [7.64, 14.447, 4.894], [1.531, 4.318, 12.122], [4.43, 2.162, 4.08], [5.699, 11.353, 13.331], [1.097, 4.383, 7.703], [6.108, 12.464, 2.427], [4.738, 5.554, 10.25], [4.066, 6.137, 6.548], [7.898, 11.92, 13.672], [6.35, 7.666, 12.946], [8.998, 9.799, 14.004], [6.181, 14.352, 1.037], [8.65, 1.055, 11.016], [12.171, 4.357, 6.738], [2.349, 1.698, 10.106], [11.684, 10.575, 2.227], [12.795, 7.644, 8.027], [9.457, 3.158, 4.937], [5.236, 0.451, 11.26], [7.068, 13.811, 8.315], [13.271, 3.266, 3.56], [3.249, 0.314, 3.281], [9.583, 6.358, 13.387], [6.527, 8.586, 2.358], [6.692, 2.31, 13.672], [0.9, 10.909, 3.551], [13.235, 7.882, 2.953], [13.393, 13.897, 2.482], [8.056, 10.363, 8.423], [9.982, 11.425, 5.849], [8.768, 3.925, 8.659], [5.288, 9.286, 9.888], [2.712, 3.74, 4.437], [0.003, 0.106, 5.366], [10.185, 12.283, 2.815], [11.526, 3.078, 9.827], [1.526, 9.212, 13.869], [3.704, 12.646, 9.587], [11.121, 10.53, 11.05], [3.694, 4.04, 0.794], [8.837, 8.223, 2.48], [10.361, 0.475, 7.66], [12.98, 4.772, 10.584], [1.078, 7.804, 5.468], [14.149, 5.993, 0.422], [1.665, 0.659, 6.903], [7.798, 8.164, 5.87], [2.52, 7.482, 2.238], [0.991, 10.548, 9.075], [14.024, 13.09, 13.105], [4.16, 9.325, 4.84], [1.49, 11.004, 6.82], [12.696, 13.766, 9.828], [10.26, 1.357, 2.249], [1.656, 12.768, 12.054], [4.331, 12.942, 5.848], [10.674, 12.751, 10.447], [0.071, 7.437, 11.014], [8.614, 6.655, 4.229], [8.504, 7.214, 9.972], [13.162, 12.83, 6.313], [10.694, 8.123, 7.062], [12.327, 8.65, 13.693], [2.864, 12.645, 0.768], [0.821, 2.201, 0.335], [10.714, 4.999, 1.932], [7.105, 4.951, 1.509], [11.498, 0.979, 13.03]]}}, "run_times": ["melt and quench on a learned NEP in LAMMPS, and an anneal on PET-MAD-S 1.6, 6 runs (97 to 103 atoms): 703 to 1,156 s each on 4 vCPUs (AMD EPYC, Intel Xeon).", "r²SCAN+rVV10 relaxation in VASP, 6 runs (97 to 103 atoms): 411 to 2,178 s each on 16 vCPUs (AMD EPYC, Intel Xeon).", "r²SCAN response to a field in VASP, 3 runs (97 to 103 atoms): 2,157 to 2,661 s each on 16 vCPUs (AMD EPYC).", "r²SCAN+rVV10 force constants in VASP, 3 runs (97 to 103 atoms): 577 to 978 s each on 16 vCPUs (AMD EPYC, Intel Xeon).", "r²SCAN+rVV10 elastic constants in VASP, 6 runs (97 to 103 atoms): 636 to 1,660 s each on 16 vCPUs (AMD EPYC, Intel Xeon).", "HSE06 levels in VASP, 4 runs (97 to 103 atoms): 193 to 288 s each on 16 vCPUs (AMD EPYC).", "r²SCAN optical spectrum in VASP, 4 runs (97 to 103 atoms): 385 to 780 s each on 16 vCPUs (AMD EPYC, Intel Xeon).", "r²SCAN response to a field in VASP, with no result: 65 s on 16 vCPUs (Intel Xeon)."]}